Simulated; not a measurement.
{"formula": "C16H9MnO6", "space_group": "P-1", "property": "orbital make-up of the electronic states", "method": {"name": "r²SCAN+rVV10, with Löwdin's projections of the states", "program": "our DFT code", "known_error": "In our tests on 61 crystals, our DFT code and VASP agreed within 0.05 eV on a centre and 1 point on a share nine times in ten, but another choice of orbitals often changes a share by 10 to 60% of itself, and typically moves a centre by 0.1 eV, or by 0.3 for an early metal's d and 0.7 for a metal's p."}, "notes": ["Our DFT code projects the states on free atoms' orbitals, made orthogonal by Löwdin's method, and our own script averages over energy, so counts and shares are approximate.", "A shell's centre is the mean energy of the middle 80% of its filled states, over all its element's atoms, and its marks are the means around their 10% and 90% points. Its count includes its share of the bonds, so a formally empty shell has one too.", "What a shell has below the lowest energy that is counted, as in the 2s bands of N, O and F, is left out, so its count can be short.", "Energies are from the valence-band top, and states are counted down to −12 eV. A shell may have gaps between its marks, so its centre is a mean and needn't be a level. Weight in a distant band can pull a mark far out, and the centre too.", "The shares of the highest filled and the lowest empty state are means over any states that are degenerate with them. Those within 0.3 eV can differ, since a flatter band nearby can outweigh that state.", "The rest of the states lies in shells that aren't named, such as most elements' outer s, or in no orbital, as between the atoms. Most metals' empty p shells aren't projected on, so their neighbours' counts and shares take in part of that weight.", "The remaining notes are on the crystal's structure and ground state.", "In a crystal of molecules, the gap in r²SCAN+rVV10 was typically 35 to 45% narrower than by G₀W₀ in our tests."], "values": {"filled_shells": {"Mn 3d": {"electrons_per_atom": 5.9, "centre_eV": -1.31, "lower_mark_eV": -5.6, "upper_mark_eV": 0.0}, "H 1s": {"electrons_per_atom": 0.6, "centre_eV": -6.15, "lower_mark_eV": -9.6, "upper_mark_eV": -3.3}, "C 2p": {"electrons_per_atom": 2.6, "centre_eV": -4.91, "lower_mark_eV": -9.0, "upper_mark_eV": -1.2}, "O 2p": {"electrons_per_atom": 4.5, "centre_eV": -4.78, "lower_mark_eV": -8.2, "upper_mark_eV": -1.0}}, "shares_within_0.3_eV_of_the_valence_band_top_percent": {"Mn 3d": 57, "C 2p": 21, "O 2p": 19, "the rest": 2}, "shares_within_0.3_eV_of_the_conduction_band_bottom_percent": {"C 2p": 69, "O 2p": 22, "Mn 3d": 4, "the rest": 4}, "shares_of_the_highest_filled_state_percent": {"Mn 3d": 57, "C 2p": 22, "O 2p": 18, "the rest": 2}, "shares_of_the_lowest_empty_state_percent": {"C 2p": 70, "O 2p": 22, "Mn 3d": 4, "the rest": 4}}, "structure": {"cell": {"a": 6.282, "b": 6.741, "c": 17.87, "alpha": 88.43, "beta": 97.85, "gamma": 115.27}, "sites": [["Mn", "2i", 0.03, 0.3174, 0.1393], ["H", "2i", 0.0054, 0.8261, 0.3318], ["H", "2i", 0.0976, 0.3956, 0.4877], ["H", "2i", 0.1706, 0.1584, 0.8554], ["H", "2i", 0.1993, 0.1387, 0.5783], ["H", "2i", 0.326, 0.9427, 0.7682], ["H", "2i", 0.3039, 0.0639, 0.1546], ["H", "2i", 0.3201, 0.1638, 0.3995], ["H", "2i", 0.4455, 0.4128, 0.2467], ["H", "2i", 0.4905, 0.5253, 0.3581], ["C", "2i", 0.0218, 0.4587, 0.3008], ["C", "2i", 0.02, 0.251, 0.0432], ["C", "2i", 0.0619, 1.0116, 0.8211], ["C", "2i", 0.0561, 0.292, 0.2586], ["C", "2i", 0.1442, 0.8987, 0.7759], ["C", "2i", 0.1809, 0.8369, 0.3514], ["C", "2i", 0.1904, 0.1069, 0.1843], ["C", "2i", 0.2133, 0.6129, 0.8826], ["C", "2i", 0.2267, 0.6558, 0.3381], ["C", "2i", 0.233, 0.7596, 0.5499], ["C", "2i", 0.2448, 0.5874, 0.1279], ["C", "2i", 0.2639, 0.2927, 0.2329], ["C", "2i", 0.3558, 0.0247, 0.3883], ["C", "2i", 0.3719, 0.1452, 0.5997], ["C", "2i", 0.4181, 0.9645, 0.588], ["C", "2i", 0.4515, 0.6653, 0.3637], ["O", "2i", 0.017, 0.7489, 0.5396], ["O", "2i", 0.0171, 0.2135, 0.9805], ["O", "2i", 0.1816, 0.5643, 0.6959], ["O", "2i", 0.2817, 0.6121, 0.53], ["O", "2i", 0.3718, 0.568, 0.8952], ["O", "2i", 0.3905, 0.7616, 0.122]], "relaxed_in": "r²SCAN+rVV10", "starting_structure": "a measured one from the Crystallography Open Database"}, "ground_state": {"method": "r²SCAN+rVV10", "program": "our DFT code", "energy_above_hull_meV_per_atom": 278, "magnetic_order": "none"}, "notes_on_the_results": {"notes": ["The remaining notes are on the crystal's structure and ground state.", "Its volume ends 8% smaller than in the measured structure from which it began. The calculation leaves out thermal and zero-point expansion."]}, "run_times": {"this_property": ["Our DFT code, r²SCAN+rVV10 single point with density of states (64 atoms, 60 k-points, 360-point k-mesh for the density of states): 3.5 min on 16 vCPUs (AMD EPYC)."]}}